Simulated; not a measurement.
{"formula": "La3YO6", "space_group": "Ia-3", "property": "barrier to an ion's migration", "of": {"ion": "La", "charge": 3, "mechanism": "vacancy", "path": "the easiest"}, "method": {"name": "HSE06 in a supercell, on paths from nudged elastic bands in the learned potential PET-MAD", "program": "The DFT code, with UPET 0.3.1 and ASE 3.30 for the paths", "known_error": "In our tests on 21 barriers of charged defects in insulators, nearly all of them vacancies, HSE06 missed the measured one by 0.16 eV on average and was too low in 17, where r²SCAN missed by 0.13 eV; none of those had a charge of over 2, for which supercells err more."}, "notes": ["The barrier is the least energy, above the lowest form of one isolated vacancy, at which the hops that were found join into an endless path. The energy to make the vacancy, its binding to other defects, and zero-point motion are left out.", "The supercell has 80 atoms and repeats every 11.2 Å, with the crystal's lattice held. The vacancy is made by removing La³⁺, against a uniform background charge, so no polaron goes with it. A real vacancy may take a lower charge than that. The lattice is r²SCAN's, and HSE06's own could give another barrier. The potential has no notion of charge, so its own energies may be those of another charge.", "The potential's own values and the size corrections come from structures that the learned potential PET-MAD relaxed and DFT didn't. The potential was trained on r²SCAN, and has no notion of charge.", "Each energy has its own size correction, for the strain between the defect and its periodic copies, which the potential finds in a cell of 320 atoms. By a sum over point charges, the charge's interaction with its copies makes the barrier too high by about 1.0 eV divided by the static permittivity, which wasn't calculated.", "HSE06 samples the supercell's whole zone with one special k-point.", "The limiting hop is that of DFT's path, and needn't be the one that sets the potential's own barrier.", "The search follows a limited number of forms and hops, and can miss a lower path.", "Fixed settings of the search for hops, unless a run says otherwise: BFGS relaxes the defect's forms to 0.015 eV/Å or for 150 steps, whichever comes first. A band starts with 5 to 9 images between its ends, and has springs of 1 eV/Å² and the improved tangent. FIRE moves it to 0.3 eV/Å or for 25 steps, and then, with its top image climbing and looser limits for the others, to 0.04 eV/Å or for 80 steps. A band that passes a resting place is split there. A top image that hasn't settled is then moved on its own, by BFGS. A hop is given up if its ends relax to other places, if over 0.12 eV/Å is left on its top image, or if an atom jumps over 2.2 Å between images. In a larger cell BFGS relaxes each form and saddle to 0.01 eV/Å or for 110 steps, with a saddle kept from moving along its band. Any band still running 120 minutes into the search is stopped, and so is any relaxation at 180 minutes.", "Fixed settings of DFT's correction of a hop: it takes up to 10 quasi-Newton steps, which start from the potential's force constants and move no atom over 0.2 Å. They end once the next is predicted to change the energy by under 0.02 eV, or 0.06 after the last that is allowed, and that change is added. A saddle whose first forces reach 0.15 eV/Å (rms) is also tested by a step off it, if any step is left. HSE06 takes its own such steps after the semilocal functional's, from that one's geometry and force constants wherever it has settled the cell.", "The remaining notes are on the crystal's structure and ground state.", "The gap in r²SCAN is typically 20 to 30% too narrow, by our tests."], "structure": {"cell": {"a": 11.192}, "sites": [["La", "24d", 0.2815, 0, 0.25], ["Y", "8a", 0, 0, 0], ["O", "48e", 0.0954, 0.1343, 0.6266]], "relaxed_in": "r²SCAN", "starting_structure": "an ordered model of a disordered alloy, made by putting other elements into a structure from the Materials Project or the Crystallography Open Database and relaxing it with the learned potential PET-OMat"}, "values": {"barrier_eV": 1.98, "path_crosses_the_crystal": "in all three directions", "hops_calculated_in_DFT": [{"between": "two La sites", "length_Å": 3.73, "saddle_above_the_lowest_form_eV": 1.98}, {"between": "two La sites", "length_Å": 4.23, "saddle_above_the_lowest_form_eV": 2.04}], "neighbours_of_the_moving_ion": {"at_the_limiting_saddle": "3 O at 2.17 to 2.26 Å, 1 more O at 2.85 Å and 2 Y at 3.16 to 3.64 Å", "nearest_other_atom_there": "O at 3.33 Å", "nearest_O_there_had_they_not_moved": "1.73 to 2.15 Å", "nearest_O_when_it_is_on_its_lattice_site": "6 at 2.41 to 2.46 Å"}, "size_correction_in_the_barrier_eV": -0.1, "by_the_learned_potential_alone": {"barrier_eV": 1.7, "energies_along_the_limiting_hop_without_size_correction_eV": [0.01, 0.41, 1.4, 1.93, 1.74, 1.58, 1.23, 0.4, 0.01], "limiting_hop_bows_by_Å": 0.7}}, "ground_state": {"method": "r²SCAN", "program": "dft", "energy_above_hull_meV_per_atom": 23, "magnetic_order": "none"}, "notes_on_the_results": {"notes": ["For comparison, r²SCAN by the DFT code puts the limiting saddle 1.98 eV above the same form of the vacancy, with the same correction for the cell's size, where HSE06 has 1.98.", "On the vacancy as r²SCAN had relaxed it, HSE06 found forces of 0.08 eV/Å (rms), and took 1 step, which moved atoms by up to 0.03 Å. On the saddle as r²SCAN had relaxed it, HSE06 found forces of 0.09 eV/Å (rms), and took 1 step, which moved atoms by up to 0.07 Å.", "In the supercell the potential has 1.68 eV for the saddle that limits its own easiest path, and on the same structures, with no atom moved, a second potential, PET-OMat, has 1.77 eV.", "The remaining notes are on the crystal's structure and ground state.", "Another structure of this formula, one built by analogy in space group R-3, lies 20 meV per atom below the crystal."]}, "run_times": {"this_property": ["HSE06 single point, 7 runs: from 18 s (40 atoms, 2 k-points) to 85 s (79 atoms, 1 k-point, charged cell) on 16 vCPUs (AMD EPYC), summing to 7.9 min.", "r²SCAN single point, 9 runs: from 11 s (40 atoms, 2 k-points) to 47 s (79 atoms, 1 k-point, charged cell) on 4 vCPUs, summing to 5.4 min.", "The learned potential PET-MAD, relaxations and nudged elastic bands for a vacancy's hops (79 atoms, at least 2 paths, minima and saddles relaxed again with 319 atoms): 3.5 min on 16 vCPUs (AMD EPYC).", "The learned potential PET-MAD, finite-difference Hessian to precondition DFT's steps, 3 runs (79 atoms): 85 s to 1.7 min each on 4 vCPUs (AMD EPYC), summing to 4.8 min.", "Together these used 3.7 vCPU-hours."]}}